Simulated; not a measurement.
{"formula": "RbZn(HSeO3)2Cl", "space_group": "P2/c", "property": "point defect", "of": {"defect": "H vacancy"}, "method": {"name": "DD-RSH-CAM supercell at one k-point, with the atoms held where r²SCAN left them after a search in PBEsol, and corrected for its size", "program": "VASP 6.6.1, with our DFT code for the band gap and the permittivities, and pydefect 0.10.1 for the correction"}, "notes": ["VASP then ran DD-RSH-CAM on four of the defect's structures and on the perfect cell, with the atoms held. Those are the states that were stable in r²SCAN or might become so, and the hybrid hasn't tested any other charge. The valence-band top is the perfect cell's highest level, moved by r²SCAN's step from its k-point to the true top, and the gap of 8.0 eV is DD-RSH-CAM's by our DFT code. DD-RSH-CAM's share of exact exchange falls from 100% at short range to 36% at long range, which is the inverse of the crystal's electronic permittivity, and is half way between at 0.4 Å.", "The remaining notes are on the crystal's structure and ground state.", "The gap in r²SCAN is typically 20 to 30% too narrow, by our tests."], "caution": "Some of these results are doubtful; see the notes after them.", "structure": {"cell": {"a": 6.426, "b": 6.157, "c": 10.733, "beta": 103.28}, "sites": [["Rb", "2e", 0, 0.1628, 0.25], ["Zn", "2f", 0.5, 0.5605, 0.25], ["H", "4g", 0.0687, 0.341, 0.589], ["Se", "4g", 0.2954, 0.311, 0.9886], ["Cl", "2f", 0.5, 0.9338, 0.25], ["O", "4g", 0.0326, 0.2155, 0.926], ["O", "4g", 0.2463, 0.4523, 0.1157], ["O", "4g", 0.3135, 0.491, 0.3835]], "relaxed_in": "r²SCAN", "starting_structure": "a measured one from the Crystallography Open Database"}, "values": {"host_band_gap_eV": 8.05, "stable_charges": [1, 0, -1], "transition_levels": [{"charges": "+1/0", "above_valence_band_eV": 1.92, "below_conduction_band_eV": 6.12}, {"charges": "0/-1", "above_valence_band_eV": 3.06, "below_conduction_band_eV": 4.99}]}, "ground_state": {"method": "r²SCAN", "program": "our DFT code", "energy_above_hull_meV_per_atom": 0, "magnetic_order": "none"}, "notes_on_the_results": {"notes": ["Charges from +1 to −1 were calculated, in a supercell of 104 atoms whose images lie 12.3 Å apart. There, at one mean-value k-point, away from Γ, VASP relaxed about nine defect structures with PBEsol, and then, with r²SCAN, the best at each charge that the defect held. A relaxation stops, often at its first step in the second functional, once it is predicted to gain under 4 meV more in the first or 8 meV in the second, and that gain is counted. One that runs out of steps may have up to 50 meV left. The size correction (after Kumagai and Oba) uses a static permittivity of 4.5 to 8.0 by axis.", "As the Fermi level rises through the gap, the defect's charge goes from +1 to 0, then −1. (+1/0) lies 1.92 eV above the valence-band top and 6.12 eV below the conduction-band bottom. (0/−1) lies 3.06 eV above the valence-band top and 4.99 eV below the conduction-band bottom.", "Counting from the valence-band top, the study from r²SCAN's energies, in HSE06's gap of 5.9 eV, has (+1/0) unsettled at 0.10 eV; (0/−1) at 2.40 eV. That puts (0/−1) 3.50 eV below HSE06's conduction-band bottom. That study's energy at a charge of 0 isn't plain r²SCAN's, whose self-interaction tends to spread a carrier. The trapped hole's energy is taken from its orbital, as calculated in the same structure without that carrier.", "At a charge of −1, its nearest O (at first 1.00 Å away) moves about 0.25 Å outwards. At a charge of 0, with one unpaired electron and 54% of the atoms' spin on one O, its nearest O (at first 1.00 Å away) moves about 0.35 Å outwards. At a charge of +1, its nearest O (at first 1.00 Å away) moves about 0.7 Å inwards, and two O have formed a bond of 1.45 Å.", "At a charge of +1, DD-RSH-CAM leaves a force of 1.8 eV/Å, net of any in the perfect cell, on an atom, so that state might gain up to some tenths of an eV by relaxing. With self-interaction taken out, the study in r²SCAN traps a hole 2.40 eV from the valence-band top, at a charge of 0. Methods can differ by half an eV or more on such a carrier, even on one structure.", "In the study in r²SCAN, the last hole at a charge of +1 is bound hardly more deeply, if at all, than one that traps itself in the perfect crystal, which gains 0.80 eV with its self-interaction avoided. So it may belong or pass to the host, and that charge may not be stable. In our tests on nine oxides of Zn, Cd or main-group metals, DD-RSH-CAM's gap was always wider than the measured one, by 0.7 eV on average. So this gap may be too wide, and levels may lie nearer one edge or both than is given.", "At positive charges the search also started with the atom that has lost its H bonded to a neighbouring one. Where that left a charge with several likely forms, r²SCAN relaxed each, and chose among them. A lower form that none of the starts leads to isn't ruled out."], "on_the_method": {"known_error": "This sort of defect wasn't checked systematically, but donors' levels deeper than 0.1 eV were 0.4 eV from measured ones on average, and anion vacancies' 0.2 eV."}}, "run_times": {"this_property": ["Our DFT code, r²SCAN DFPT permittivity and Born charges with their ground state (26 atoms, 24 k-points, further k-points of its own for the field's response): 22 s on 16 vCPUs (AMD EPYC).", "Our DFT code, RPA@r²SCAN dielectric matrix at one q-point with its ground state (26 atoms, 2 k-points, 1,724 empty bands, 150 eV screening cutoff): 92 s on 16 vCPUs (Intel Xeon).", "Our DFT code, DD-RSH-CAM single point (26 atoms, 12 k-points): 2.5 min on 16 vCPUs (Intel Xeon).", "Our DFT code, DD-RSH-CAM's screened stand-in single point with band energies (26 atoms, 12 k-points, bands at 1 k-point): 1.8 min on 16 vCPUs (Intel Xeon).", "Our DFT code, r²SCAN single point (26 atoms, 24 k-points): 14 s on 4 vCPUs (Intel Xeon).", "Our DFT code, HSE06 single point with band energies (26 atoms, 12 k-points, bands at 1 k-point): 61 s on 16 vCPUs (Intel Xeon).", "Our DFT code, r²SCAN single point with band energies (26 atoms, 48 k-points, bands at 4 k-points): 13 s on 16 vCPUs (Intel Xeon).", "Our DFT code, r²SCAN DFPT Γ-point phonons, permittivity and Born charges with their ground state (26 atoms, 24 k-points, further k-points of its own for the field's response): 77 s on 16 vCPUs (Intel Xeon).", "pydefect, finite-size charge corrections, 14 runs: 2 to 6 s each on 4 vCPUs, summing to 41 s.", "Its runs, timed or not, include those on the perfect crystal, and the semilocal search for the defect's structures."]}}